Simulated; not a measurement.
{"formula": "LiTlBi2O6", "space_group": "R3", "property": "refractive index and optical absorption", "method": {"name": "r²SCAN by independent particles, moved to HSE06's gap, without excitons, local fields, phonons or spin–orbit coupling", "program": "dft", "known_error": "In our tests on 54 crystals with direct gaps over 1.2 eV, it missed the refractive index measured below the gap by 3% on average, while Abbe numbers were about a quarter too high, and absorption near the edge was often only half the measured."}, "notes": ["If p, d or f levels of Tl and Bi form a band edge, spin–orbit coupling mixes them, which can brighten a weak or forbidden transition, though not one that parity forbids, and can shrink the spread between polarisations.", "The onsets share the error of HSE06's gap. In our tests on 150 semiconductors to which it gave 1 to 4 eV, HSE06 missed the measured gap by 0.3 eV on average, and was up to about 1 eV too narrow in ionic ones.", "Coordinates of k are in the reciprocal axes of the conventional cell.", "The remaining notes are on the crystal's structure and ground state.", "The gap in r²SCAN is typically 20 to 30% too narrow, by our tests."], "structure": {"cell": {"a": 5.645, "c": 15.114}, "sites": [["Li", "3a", 0, 0, 0], ["Tl", "3a", 0, 0, 0.4999], ["Bi", "3a", 0, 0, 0.2253], ["Bi", "3a", 0, 0, 0.7114], ["O", "9b", 0.0141, 0.296, 0.6197], ["O", "9b", 0.0321, 0.6917, 0.7806]], "relaxed_in": "r²SCAN", "starting_structure": "a calculated one from the Alexandria database"}, "values": {"refractive_index_at_long_wavelengths": 2.53, "electronic_permittivity": 6.39, "refractive_index_at_589_nm": 3.37, "refractive_index_at_589_nm_by_polarisation": {"across c": 3.38, "along c": 3.37}, "birefringence_at_long_wavelengths": 0.046, "birefringence_at_589_nm": 0.01, "abbe_number": null, "onset_of_direct_absorption_at_1_per_μm_eV": 1.96, "onset_above_band_gap_eV": 0.25, "onset_of_direct_absorption_at_10_per_μm_eV": 2.25, "direct_absorption_at_589_nm_per_μm": 5.1, "efficiency_of_an_ideal_solar_cell_0.5_μm_thick_by_direct_absorption_percent": 19.3}, "ground_state": {"method": "r²SCAN", "program": "dft", "energy_above_hull_meV_per_atom": 62, "magnetic_order": "none"}, "notes_on_the_results": {"notes": ["Every transition is moved up by 0.66 eV, which makes the least direct gap 1.96 eV, as in HSE06. The band gap in HSE06 is 1.71 eV, and without phonons nothing is absorbed between the two.", "The transition across r²SCAN's least direct gap, at the zone-boundary point k = (0, 0, 1.5), is weak: its Kane energy 2|p|²/m is 0.78 eV, as a mean over polarisations (0.00 across c and 2.3 along c). The first transition at that point whose mean Kane energy is 1 eV or more lies 1.22 eV higher.", "Some polarisation reaches 1 per μm at 1.96 eV, and at 2.21 eV all of them do, a spread of 0.25 eV. By axis, it is first reached at 2.21 eV across c and 1.96 eV along c.", "Up to 9 eV, the mean ε₂, smoothed by 0.1 eV, has peaks of 12 at 2.4 eV, 4.2 at 3.8 eV, 5.4 at 5.2 eV and 6.9 at 6.5 eV.", "Light of 589 nm lies above the direct gap, so the index there is the real part of a complex one, which we haven't tested and which can change fast with the wavelength. The mean index doesn't rise from 656 nm to 486, where it is 3.04 and 1.77, so it has no Abbe number.", "Sunlight (AM1.5G) offers 22.1 mA/cm² above the band gap of 1.71 eV, of which a film 500 nm thick on a mirror, with no reflection at its front, absorbs 15.0 by direct transitions. With only the radiative loss of a perfect absorber with that gap, a film's efficiency would be 19.3%.", "Spin–orbit coupling, which is left out, narrows the band gap by 0.05 eV, but hardly changes the least direct one."]}, "run_times": {"this_property": ["HSE06 single point with band energies (10 atoms, 5×5×5 k-mesh, bands at 5 k-points): 78 s on 16 vCPUs (Intel Xeon).", "r²SCAN single point with independent-particle optics (10 atoms, 5×5×5 k-mesh, 72 bands, k·p interpolation between the k-points): 36 s on 4 vCPUs (Intel Xeon).", "r²SCAN single point with independent-particle optics (10 atoms, 5×5×5 k-mesh, 1 k-point for the optics, 14 empty bands): 11 s on 4 vCPUs (Intel Xeon).", "Together these used 24 vCPU-minutes."]}}